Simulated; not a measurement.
{"formula": "Pd5Au2Ga", "space_group": "I4/mmm", "property": "optical response and colour of a metal", "method": {"name": "r²SCAN", "program": "dft", "known_error": "In our tests on 21 metals, its reflectance near 633 nm missed the measured one by 4 percentage points in the median, but by 19 to 28 in copper, TiN and AuAl₂, and in an earlier test by 38 in VN."}, "notes": ["The spectrum is that of independent particles, without local fields or spin–orbit coupling. The free electrons' damping isn't calculated, but taken as 0.1 eV. The transitions between bands are smeared by 0.1 eV, and their lifetimes, which would smooth peaks and dips, are left out.", "A reflectance is a flat surface's at normal incidence, and the colour is that of its mirror reflection in daylight. They and ε are means over polarisations. The film is free-standing and has that mean ε, and the sunlight is AM1.5G. The sphere is far smaller than the wavelength, and a value for a range is a mean over photon energy.", "r²SCAN puts the filled d bands of Au too high, so any transitions from them begin too low, in a true metal by some tenths of an eV. These are the figures of the magnetic order that is given, and can change much with that order. The plasma energy and colour can be far off if the moments are false.", "The lowest plasmon is taken as the first energy at which ε₁ rises through zero with an ε₂ under 2, or under 5 if that zero is sharp."], "caution": "The crystal's structure or ground state is in some doubt; see the notes after the results.", "values": {"unscreened_plasma_energy_of_free_electrons_eV": 4.04, "least_unscreened_plasma_energy_over_polarisations_eV": 3.56, "polarisation_of_plasmon_and_onset": "across c", "lowest_plasmon_eV": null, "interband_onset_eV": null, "reflectance_percent": {"450 nm": 57, "550 nm": 64, "633 nm": 67, "650 nm": 68}, "permittivity_at_633_nm": {"ε1": -12, "ε2": 20}, "interband_ε2": {"0.5 eV": 59, "0.75 eV": 87, "1 eV": 71, "1.25 eV": 40, "1.5 eV": 31, "2 eV": 19, "3 eV": 11, "5 eV": 5.2}, "plasmonic_quality_−ε1/ε2_at_633_nm": 0.6, "colour_CIELAB": {"L*": 84, "a*": 0, "b*": 6, "C*": 6}, "sunlight_absorbed_by_an_opaque_piece_percent": 32, "daylight_through_a_10_nm_film_percent": 24, "width_of_hyperbolic_range_eV": 0.0, "absorption_of_a_small_sphere_in_water_um2_per_um3": {"400 to 700 nm": 18, "700 to 1350 nm": 3.5}, "mean_interband_ε2_from_800_to_2500_nm": 59}, "structure": {"cell": {"a": 4.028, "c": 15.187}, "sites": [["Pd", "2a", 0, 0, 0], ["Pd", "8g", 0, 0.5, 0.1173], ["Au", "4e", 0, 0, 0.2498], ["Ga", "2b", 0, 0, 0.5]], "relaxed_in": "r²SCAN", "starting_structure": "a calculated one from the Alexandria database"}, "ground_state": {"method": "r²SCAN", "program": "dft", "energy_above_hull_meV_per_atom": 16, "magnetic_order": "ferromagnetic", "kind_of_order_is_decided_in_this_method": false}, "notes_on_the_results": {"notes": ["The free electrons' plasma energy is 4.04 eV (4.3 across c and 3.6 along c). The plasmon is given for light polarised across c, where the crystal conducts best. That polarisation's ε₁ first rises through zero at 6.99 eV, but with an ε₂ of 3.4 that is too damped to count as a plasmon. With such a loss a zero counts only if its width is under a fifth of its energy, and this one's width is 4.08 eV. That polarisation has no plasmon up to 24 eV.", "Up to 8 eV, the mean ε₂ of the transitions between bands has a local peak of 88 at 0.8 eV. For light polarised across c, the ε₂ of the transitions between bands is already over 1 at 0.3 eV, the lowest energy that is looked at, so no onset is given.", "At 633 nm, depending on the polarisation, it reflects 65% across c and 72% along c, a contrast of 7 points.", "The absorption of a small sphere of it in water has no strong, clear peak between 0.5 and 5 eV, but rises to 82 μm² per μm³ by 5 eV. The sphere's plasmon needs ε₁ near −3.5 and a small ε₂.", "From 0.46 eV to 0.88 eV, ε₁ is negative for one polarisation and positive for another, and that is the widest of several such stretches. But to count as hyperbolic it has to be larger in size than ε₂ in both, and no such range is 0.05 eV wide. Within that stretch it comes nearest at 0.51 eV, where ε is −25 + 80i across c and 20 + 54i along c.", "The remaining notes are on the crystal's structure and ground state.", "The magnetic order is undecided, since the lowest states are too close to rank with confidence. DFT often gives a metal weak moments that the real one lacks, so this one's may not be real.", "The moments vanish in a run with spin–orbit coupling, so the magnetic order that is given may exist only without it."]}, "run_times": {"this_property": ["r²SCAN single point with independent-particle optics (8 atoms, 800 k-points, 400-point k-mesh for the optics, 134 bands, k·p interpolation between the k-points, spin-polarised): 2.1 min on 4 vCPUs (AMD EPYC)."]}}